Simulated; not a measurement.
{"formula": "Sr2ZnO3", "space_group": "Pnma", "property": "electronic permittivity and Born charges", "method": {"name": "HSE06 perturbation theory, with the ions held, on the structure from r²SCAN", "program": "dft", "known_error": "In our tests of HSE06 on 19 crystals without moments, the electronic permittivity was typically 2% from the measured one, and at worst 35% too low."}, "notes": ["The indices and the reflectance, at normal incidence, hold well below the gap and above the vibrations, and the polarisability is by Clausius and Mossotti's relation. A single permittivity is a mean over directions, and the single index and the reflectance follow from the mean electronic permittivity. The principal indices are listed lowest first, and the birefringence is their spread.", "Tensors have x along a and y in the plane of a and b, and a Born tensor is that of the atom at its site's listed position, with a row for each direction of the field. An element's sites are numbered in the structure's order.", "The structure's stability wasn't tested in HSE06.", "The remaining notes are on the crystal's structure and ground state.", "The gap in r²SCAN is typically 20 to 30% too narrow, by our tests."], "structure": {"cell": {"a": 7.223, "b": 3.485, "c": 13.917}, "sites": [["Sr", "4c", 0.0911, 0.25, 0.2175], ["Sr", "4c", 0.2197, 0.25, 0.9514], ["Zn", "4c", 0.1122, 0.25, 0.6248], ["O", "4c", 0.0195, 0.25, 0.4], ["O", "4c", 0.1656, 0.25, 0.7667], ["O", "4c", 0.3631, 0.25, 0.571]], "relaxed_in": "r²SCAN", "starting_structure": "a guess, made by putting other elements into another crystal's structure, and relaxing or resizing it with learned potentials"}, "values": {"electronic_permittivity": 3.58, "refractive_index": 1.89, "principal_refractive_indices": [1.877, 1.887, 1.913], "birefringence": 0.036, "reflectance_below_the_gap": 0.095, "electronic_polarisability_Å3_per_formula_unit": 9.67, "electronic_permittivity_tensor": [[3.56, 0, 0], [0, 3.66, 0], [0, 0, 3.52]], "born_charges_e": [{"site": "Sr1", "mean": 2.4, "tensor": [[2.42, 0, -0.27], [0, 2.58, 0], [-0.28, 0, 2.21]]}, {"site": "Sr2", "mean": 2.48, "tensor": [[2.54, 0, -0.02], [0, 2.26, 0], [-0.11, 0, 2.63]]}, {"site": "Zn", "mean": 1.91, "tensor": [[1.74, 0, 0.01], [0, 2.14, 0], [-0.03, 0, 1.84]]}, {"site": "O1", "mean": -2.24, "tensor": [[-2.06, 0, -0.1], [0, -2.68, 0], [-0.14, 0, -1.99]]}, {"site": "O2", "mean": -2.3, "tensor": [[-2.27, 0, 0.01], [0, -2.2, 0], [-0.03, 0, -2.41]]}, {"site": "O3", "mean": -2.25, "tensor": [[-2.37, 0, 0.08], [0, -2.1, 0], [0.08, 0, -2.27]]}]}, "ground_state": {"method": "r²SCAN", "program": "dft", "energy_above_hull_meV_per_atom": 6, "magnetic_order": "none"}, "notes_on_the_results": {"notes": ["The field's k-mesh was a little too coarse. So the response is corrected by two thirds of the change that r²SCAN shows from that mesh to a converged one, since HSE06's electronic permittivity changed by about that share in our tests. Uncorrected, its mean is 3.54."]}, "run_times": {"this_property": ["HSE06 single point (24 atoms, 8 k-points): 43 s on 16 vCPUs (AMD EPYC).", "HSE06 DFPT permittivity and Born charges with their ground state (24 atoms, 8 k-points): 5.3 min on 16 vCPUs (AMD EPYC).", "r²SCAN DFPT permittivity and Born charges with their ground state, 2 runs (24 atoms): 27 s (8 k-points) and 2.6 min (30 k-points, 96-point k-mesh for the field's response in a reduced basis) on 16 vCPUs (AMD EPYC).", "Together these used 2.4 vCPU-hours."]}}